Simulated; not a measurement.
{"formula": "Fe4Si", "space_group": "I4/m", "property": "electric field gradients and quadrupole couplings", "method": {"name": "r²SCAN", "program": "dft", "known_error": "In our tests on 74 crystals, none a known magnet or with a U, 83 quadrupole couplings lay typically 10% from the measured ones, but small ones can be far off, and in four salts with nearly degenerate d orbitals Fe's Mössbauer splittings were mostly 1.6 to 3 times too large."}, "notes": ["The gradients are for atoms at rest. Vzz is the tensor's principal value of largest size.", "The gradients are those of the magnetic state, whose order, uneven filling of the orbitals or slight distortion can give a site a gradient or an asymmetry that the structure's symmetry forbids. Where it makes a site's atoms differ, the largest is given.", "The remaining notes are on the crystal's structure and ground state.", "r²SCAN puts the magnetic metals Cr, Fe and Co too low in energy beside many of their compounds, so one that has been made can seem unstable, most of all where that element is among its competing phases.", "r²SCAN can give a metal moments that are too large, or that the real one lacks, and can choose the wrong order."], "caution": "Some of these results are doubtful; see the notes after them.", "structure": {"cell": {"a": 5.482, "c": 3.862}, "sites": [["Fe", "8h", 0.2038, 0.3953, 0], ["Si", "2a", 0, 0, 0]], "relaxed_in": "r²SCAN", "starting_structure": "a calculated one from the Alexandria database"}, "values": {"sites": {"Fe": {"Vzz_1e21_V_per_m2": -2.02, "asymmetry": 0.81, "Vzz_axis": "at right angles to c"}, "Si": {"Vzz_1e21_V_per_m2": 0.73, "asymmetry": 0.0}}}, "ground_state": {"method": "r²SCAN", "program": "dft", "energy_above_hull_meV_per_atom": 61, "magnetic_order": "ferromagnetic"}, "notes_on_the_results": {"notes": ["By Löwdin's projections, Fe's d orbitals hold 6.81 electrons, and dxy + dx²−y² − (dxz + dyz)/2 − dz² is −0.05, with z along the axis of Vzz. These counts move charge from anions to cations, so they compare only between sites with like neighbours, and to about 0.03 electron. A positive imbalance makes Vzz more positive, but uneven p orbitals, which aren't counted, often outweigh it.", "At Si, a coarser mesh of k-points may change the gradient by up to a quarter, or by 0.04 × 10²¹ V/m² where it is small.", "Where the asymmetry is near 1, Vzz's sign and axis say little."]}, "run_times": {"this_property": ["r²SCAN single point with electric field gradients, 2 runs (5 atoms, spin-polarised): 36 s (3,072 k-points) and 60 s (6,912 k-points) on 16 vCPUs (AMD EPYC).", "r²SCAN single point (5 atoms, 2,048 k-points, spin-polarised): 22 s on 16 vCPUs (AMD EPYC).", "Together these used 31 vCPU-minutes."]}}